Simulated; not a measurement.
{"formula": "Ba4SeS3", "space_group": "Cmmm", "property": "point defect", "of": {"defect": "interstitial H"}, "method": {"name": "HSE06 supercell at one k-point, with the atoms held where r²SCAN+rVV10 left them after a search in PBEsol, and corrected for its size", "program": "VASP 6.6.1, with our DFT code for the band gap and the permittivities, and pydefect 0.10.1 for the correction", "known_error": "Hydrogen's levels were 0.09 eV from measured ones on average in eight semiconductors."}, "notes": ["Charges from +1 to −1 were calculated, in a supercell of 48 atoms whose images lie 12.1 Å apart. There, at one mean-value k-point, away from Γ, VASP relaxed 13 defect structures with PBEsol, and then, with r²SCAN+rVV10, the best at each charge that the defect held. A relaxation stops, often at its first step in the second functional, once it is predicted to gain under 4 meV more in the first or 8 meV in the second, and that gain is counted. One that runs out of steps may have up to 50 meV left. The size correction (after Kumagai and Oba) uses a static permittivity of 12.7.", "Only its likeliest places were calculated, so a lower one may have been missed. Only the nearest neighbours are listed, so longer bonds may be left out.", "The remaining notes are on the crystal's structure and ground state.", "The gap in r²SCAN+rVV10 is typically 20 to 30% too narrow, by our tests."], "caution": "Some of these results are doubtful; see the notes after them.", "structure": {"cell": {"a": 9.118, "b": 12.894, "c": 4.558}, "sites": [["Ba", "4g", 0.2446, 0, 0], ["Ba", "4j", 0, 0.2473, 0.5], ["Se", "2c", 0.5, 0, 0.5], ["S", "2d", 0, 0, 0.5], ["S", "4e", 0.25, 0.25, 0]], "relaxed_in": "r²SCAN+rVV10", "starting_structure": "a calculated one from the Alexandria database"}, "values": {"host_band_gap_eV": 2.99, "stable_charges": [1, -1], "transition_levels": [{"charges": "+1/-1", "above_valence_band_eV": 2.04, "below_conduction_band_eV": 0.95}]}, "ground_state": {"method": "r²SCAN+rVV10", "program": "our DFT code", "energy_above_hull_meV_per_atom": 5, "magnetic_order": "none"}, "notes_on_the_results": {"notes": ["VASP then ran HSE06 on four of the defect's structures and on the perfect cell, with the atoms held. Those are the states that were stable in r²SCAN or might become so, and the hybrid hasn't tested any other charge. The valence-band top is the perfect cell's highest level, moved by r²SCAN's step from its k-point to the true top, and the gap of 3.0 eV is HSE06's by our DFT code.", "As the Fermi level rises through the gap, the defect's charge goes from +1 to −1. (+1/−1) lies 2.04 eV above the valence-band top and 0.95 eV below the conduction-band bottom. It takes more than one electron at once (negative U), and there the charge 0 lies 0.81 eV higher.", "Counting from the valence-band top, the study from r²SCAN+rVV10's energies, in the same gap, has (+1/−1) at 1.93 eV.", "At a charge of +1, it has 1 S at 1.36 Å. At a charge of −1, it has 4 Ba at 2.57 Å and 4 S at 3.01 Å.", "HSE06 often makes so wide a gap too narrow, by a few tenths of an eV or, in the widest, by over 2 eV, so levels may lie further from one edge or both than is given, and one just inside the true gap may be missed."]}, "run_times": {"this_property": ["Our DFT code, r²SCAN single point, 2 runs (8 atoms): 7 s (32 k-points) and 11 s (128 k-points) on 4 vCPUs (AMD EPYC).", "Our DFT code, r²SCAN single point with band energies, 2 runs (8 atoms, 32 k-points): 9 s (bands at 15 k-points) and 15 s (bands at 63 k-points) on 4 vCPUs (AMD EPYC).", "Our DFT code, HSE06 single point with band energies (8 atoms, 45 k-points, bands at 3 k-points): 53 s on 16 vCPUs (Intel Xeon).", "Our DFT code, r²SCAN single point with band energies (8 atoms, 105 k-points, bands at 4 k-points): 14 s on 4 vCPUs (Intel Xeon).", "Our DFT code, r²SCAN DFPT Γ-point phonons, permittivity and Born charges with their ground state (8 atoms, 54 k-points, further k-points of its own for the field's response): 37 s on 16 vCPUs (Intel Xeon).", "pydefect, finite-size charge corrections, 21 runs: 2 to 4 s each on 4 vCPUs, summing to 47 s.", "Its runs, timed or not, include those on the perfect crystal, and the semilocal search for the defect's structures."]}}